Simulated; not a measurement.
{"formula": "Rb3OsCl8", "space_group": "P6_3mc", "property": "electric field gradients and quadrupole couplings", "method": {"name": "r²SCAN+rVV10", "program": "dft", "known_error": "These runs use the DFT code's usual PAW data, as the ground state did."}, "notes": ["The gradients are for atoms at rest. Vzz is the tensor's principal value of largest size. A coupling is the size of eQVzz/h, for the isotope's tabulated quadrupole moment Q (Stone, IAEA, INDC(NDS)-0833, 2021). A site's number counts its element's sites in the structure's order.", "Spin–orbit coupling is left out, which can move the gradients at and beside Os. In our tests it moved some heavy elements' by next to nothing, and Bi's in Bi₂Se₃ by over half.", "We haven't compared a gradient at Os with measurement, so the known error doesn't cover it.", "The gradients are those of the magnetic state, whose order, uneven filling of the orbitals or slight distortion can give a site a gradient or an asymmetry that the structure's symmetry forbids. Where it makes a site's atoms differ, the largest is given. An NQR line leaves out the hyperfine field of that order, which would split it.", "The gradient at Os depends on how its open d shell is filled, which spin–orbit coupling, left out here, can change. In our tests on four salts of Fe with nearly degenerate d orbitals, the splittings were mostly 1.6 to 3 times too large.", "The remaining notes are on the crystal's structure and ground state.", "The ground state's two gaps alone don't show whether spin–orbit coupling has inverted the bands.", "Without a U, the gap in r²SCAN+rVV10 of a compound with moments on an open d shell can be several times too narrow.", "With spin–orbit coupling a gap in r²SCAN+rVV10 is usually too narrow, unless the bands are inverted, so it needn't be nearer the real one than the gap without.", "The magnetic orders were compared without spin–orbit coupling, which is strong on Os, and can change which is lowest.", "r²SCAN+rVV10 can choose the wrong magnetic order, or give one to a crystal that really has none."], "caution": "The crystal's structure or ground state is in some doubt; see the notes after the results.", "structure": {"cell": {"a": 9.559, "c": 8.709}, "sites": [["Rb", "6c", 0.1525, 0.8475, 0], ["Os", "2b", "1/3", "2/3", 0.4524], ["Cl", "2a", 0, 0, 0.2537], ["Cl", "2b", "1/3", "2/3", 0.9466], ["Cl", "6c", 0.219, 0.781, 0.6067], ["Cl", "6c", 0.4478, 0.5522, 0.3022]], "relaxed_in": "r²SCAN+rVV10", "starting_structure": "a calculated one from the Alexandria database"}, "values": {"sites": {"Rb": {"Vzz_1e21_V_per_m2": -5.73, "asymmetry": 0.06, "isotope": "87Rb", "quadrupole_coupling_size_MHz": 18.5, "highest_NQR_line_MHz": 9.26}, "Os": {"Vzz_1e21_V_per_m2": -5.39, "asymmetry": 0.0, "Vzz_axis": "along c", "isotope": "189Os", "quadrupole_coupling_size_MHz": 112, "highest_NQR_line_MHz": 56.1}, "Cl1": {"Vzz_1e21_V_per_m2": -0.19, "asymmetry": 0.0, "isotope": "35Cl", "quadrupole_coupling_size_MHz": 0.376, "highest_NQR_line_MHz": 0.188}, "Cl2": {"Vzz_1e21_V_per_m2": 2.77, "asymmetry": 0.0, "isotope": "35Cl", "quadrupole_coupling_size_MHz": 5.46, "highest_NQR_line_MHz": 2.73}, "Cl3": {"Vzz_1e21_V_per_m2": 18.5, "asymmetry": 0.01, "isotope": "35Cl", "quadrupole_coupling_size_MHz": 36.6, "highest_NQR_line_MHz": 18.3}, "Cl4": {"Vzz_1e21_V_per_m2": 18.8, "asymmetry": 0.05, "isotope": "35Cl", "quadrupole_coupling_size_MHz": 37.1, "highest_NQR_line_MHz": 18.6}}}, "ground_state": {"method": "r²SCAN+rVV10", "program": "dft", "energy_above_hull_meV_per_atom": 41, "magnetic_order": "ferromagnetic", "kind_of_order_is_decided_in_this_method": false}, "notes_on_the_results": {"notes": ["By Löwdin's projections in the DFT code, Os's d orbitals hold 6.16 electrons, and dxy + dx²−y² − (dxz + dyz)/2 − dz² is −0.09, with z along the axis of Vzz. These counts move charge from anions to cations, so they compare only between sites with like neighbours, and to about 0.03 electron. A positive imbalance makes Vzz more positive, but uneven p orbitals, which aren't counted, often outweigh it.", "The remaining notes are on the crystal's structure and ground state.", "The magnetic order is undecided, since the lowest states are too close to rank with confidence.", "The gap depends on the order: in r²SCAN+rVV10 and on the same k-points, another state, with opposed spins and no net moment, has a gap that is 0.05 eV wider."]}, "run_times": {"this_property": ["r²SCAN+rVV10 single point with electric field gradients (24 atoms, 96 k-points, spin-polarised): 3.6 min on 4 vCPUs (Intel Xeon).", "r²SCAN+rVV10 single point (24 atoms, 96 k-points, spin-polarised): 63 s on 16 vCPUs (Intel Xeon).", "Together these used 31 vCPU-minutes."]}}